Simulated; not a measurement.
{"formula": "Bi4Si3O12", "space_group": "I-43d", "property": "the electronic and static permittivities, Born charges and optical vibrations at Γ", "method": {"name": "the dielectric response, starting from the crystal as relaxed in revPBE+D3", "program": "our DFT code", "run_in": "revPBE+D3", "as_run": ["Our DFT code calculated the response to a field and the vibrations at Γ by perturbation theory in revPBE+D3, for the relaxed crystal."], "by_quantity": ["birefringence: revPBE+D3, of the electrons alone, at long wavelengths; in size", "refractive index: revPBE+D3, of the electrons alone, at long wavelengths"], "in_general": "Perturbation theory gives the electronic permittivity and, except in most magnets, the Born charges. Where it can't take the ground state's functional, another stands in. Harmonic vibrations give the ions' part. Against measurements, r²SCAN's electronic permittivity was typically 5% off (HSE06's 2%), at worst 31% high or 66% low, and the top frequency 3%. Across 120 crystals, r²SCAN's static permittivity was typically 4% off below 20, and 21% above. Our DFT code gives the electrons' response and force constants. A repeat uses VASP. Our own scripts take slopes where runs give only forces or Berry phases, impose symmetry and sum rules, find the modes, and apply Gonze and Lee's formulas."}, "notes": ["Our DFT code calculated the response to a field and the vibrations at Γ by perturbation theory in revPBE+D3, for the relaxed crystal."], "values": {"electronic_permittivity": 4.29, "static_permittivity": 17.0, "refractive_index": 2.071, "birefringence": 0, "lowest_optical_vibration_at_Γ_in_cm⁻¹": 50, "highest_vibration_at_Γ_without_the_longitudinal_shift_in_cm⁻¹": 951, "highest_vibration_at_Γ_with_the_longitudinal_shift_in_cm⁻¹": 959}, "structure": {"cell": {"a": 10.303}, "sites": [["Bi", "16c", 0.0806, 0.0806, 0.0806], ["Si", "12a", 0.375, 0, 0.25], ["O", "48e", 0.0385, 0.1197, 0.6898]], "relaxed_in": "revPBE+D3", "starting_structure": "a measured one from the Crystallography Open Database"}, "notes_on_the_results": {"notes": ["Electronic permittivity ε∞, with the ions held: 4.29. Well below the gap and above the vibrations, the mean gives a refractive index of 2.071.", "Born charges in e, as means over directions: Bi +4.34 (principal values +3.64, +4.69 and +4.69), Si +3.62 (principal values +3.08, +3.88 and +3.88), O −2.35 (principal values −3.45, −2.44 and −1.16).", "Static permittivity, with the ions free and the cell held: 17.0. Of the 12.7 that the ions add to the mean, 7.71 comes from the vibration at 168 cm⁻¹ (kinetic energy 64% O, 21% Bi and 15% Si), 1.33 from that at 200 cm⁻¹ (87% O and 11% Si) and 1.03 from that at 65 cm⁻¹ (91% Bi). The polar vibrations' mean frequency, weighted by what each adds and taken over inverse squares, is 148 cm⁻¹.", "Optical vibrations at Γ, without the longitudinal shift, run from 50 to 951 cm⁻¹, and number 111. The lowest one's kinetic energy is 82% Bi and 16% O, and the highest one's 61% O and 39% Si. With the field that a long polar wave brings, the highest frequency in any direction is 959 cm⁻¹."]}, "run_times": {"this_calculation": ["Our DFT code, revPBE+D3 DFPT Γ-point phonons, permittivity and Born charges with their ground state (38 atoms, 3×3×3 k-mesh): 9.7 min on 16 vCPUs (Intel Xeon)."]}}